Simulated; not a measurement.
{"formula": "Fr2TlYBr6", "space_group": "Fm-3m", "property": "effective masses", "method": {"name": "r²SCAN+rVV10 without spin–orbit coupling or phonons, as the bare bands' conductivity masses, averaged over each edge's carriers at 300 K", "program": "The DFT code and BoltzTraP2 26.3.1", "known_error": "Without spin–orbit coupling, masses in compounds of Tl, Pb, Bi, Po or At can be far off, and in our tests on two lead chalcogenides were about four times the measured ones or more."}, "notes": ["The distance to the next band is the least at one k-point, among the states within 0.1 eV of the edge.", "Spin–orbit coupling on its heavy atoms can change the masses markedly.", "The remaining notes are on the crystal's structure and ground state.", "Nearly all the compounds of Fr from which the hull is built are copies of like elements' compounds, so a missing competing phase is likelier than usual.", "The gap of a halide in r²SCAN+rVV10 is typically 25 to 35% too narrow, by our tests.", "With spin–orbit coupling a gap in r²SCAN+rVV10 is usually too narrow, so it needn't be nearer the real one than the gap without."], "values": {"electron_mass_mₑ": 0.82, "electron_density_of_states_mass_mₑ": 2.0, "effective_density_of_conduction_states_at_300_K_per_cm3": 7.2e+19, "conduction_bottom_at": "L", "distance_to_the_next_conduction_band_eV": 0.17, "hole_mass_mₑ": 0.65, "hole_density_of_states_mass_mₑ": 1.5, "effective_density_of_valence_states_at_300_K_per_cm3": 4.7e+19, "valence_top_at": "L", "distance_to_the_next_valence_band_eV": 0.87}, "structure": {"cell": {"a": 11.778}, "sites": [["Fr", "8c", 0.25, 0.25, 0.25], ["Tl", "4a", 0, 0, 0], ["Y", "4b", 0.5, 0.5, 0.5], ["Br", "24e", 0.265, 0, 0]], "relaxed_in": "r²SCAN+rVV10", "starting_structure": "a guess, made by putting other elements into another crystal's structure, with its cell estimated from like compounds, by learned potentials and a fit to DFT's volumes"}, "ground_state": {"method": "r²SCAN+rVV10", "program": "dft", "energy_above_hull_meV_per_atom": 27, "magnetic_order": "none"}, "run_times": {"this_property": ["r²SCAN+rVV10 single point with band energies (10 atoms, 3×3×3 k-mesh, bands at 10 k-points): 24 s on 4 vCPUs (Intel Xeon).", "r²SCAN+rVV10 single point with band energies, 4 runs (10 atoms, 3×3×3 k-mesh): from 8 s (bands at 61 k-points) to 48 s (bands at 320 k-points) on 16 vCPUs, summing to 1.8 min.", "BoltzTraP2, band interpolation and Boltzmann transport (10 atoms, 5 bands, 184 irreducible k-points): 3 s on 4 vCPUs (AMD EPYC).", "Together these used 30 vCPU-minutes."]}}